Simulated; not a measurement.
{"material": "amorphous Ti₀.₆Ca₀.₄O₁.₆ on monolayer WSe₂", "family": "amorphous insulators on monolayer channels", "design": {"channel": "WSe2", "host": "Ti", "guest": "Ca", "share": 0.4, "nitrogen": 0}, "what": "band alignment of amorphous Ti₀.₆Ca₀.₄O₁.₆ and monolayer WSe₂, as the mean of 16 stacks", "method": "A stack is periodic, with one perfect trigonal prismatic sheet of 12 formula units between the two faces of a film of the insulator. The film was melted and quenched alone by the learned potential PET-MAD, with every mass set to 25 u, and four hydrogens on each face, which extra anions balance (two H₂O in an oxide). Restraints kept it within 21 Å, the anions apart, and each hydrogen on an anion near its face. That potential, with D3's dispersion, laid the sheet on the film and set the stack's height. Then r²SCAN+rVV10 relaxed its atoms for up to about eight steps at Γ, and r²SCAN at one other k-point lined up the sheet and the film's middle by the potentials at their atoms. The insulator's edges are medians over 6 cells of the glass alone, which PET-MAD quenched and r²SCAN relaxed. They are from PBE0 with 1/ε∞ of exact exchange, in one snapshot of PET-MAD's zero-point and 300 K vibrations. The sheet is cut from the 2H crystal, as r²SCAN+rVV10 relaxes that. Its edges are the free sheet's in HSE06, each moved as spin–orbit coupling moves r²SCAN's. The code is our DFT code, but for the crystal, the spin–orbit shifts and the glass's ε∞, which are VASP's. The optical permittivity is from r²SCAN in VASP.", "check_against_measurements": {"summary": "This method failed its check, against 20 barriers for holes by photoemission on MoS₂ and WS₂ of one or more layers. A change of insulator was 1.31 eV off (root mean square), where 0.5 was allowed and predicting no change gives 1.28. The values were 1.0 eV off, and the worst, one each of TiO₂ and ZnO, 2.5 eV. Three changes of channel on silica were 0.95 eV off, against 0.57. Six conduction edges by internal photoemission were from 0.4 eV too low to 1.4 eV too high. These figures are from before hydrogen was tethered to the anions in the melt. The channel's gap, which the barrier for electrons subtracts, is unchecked, as are the density, the permittivity and the bonds.", "properties": {}}, "caveats": ["The barriers rest on the dipoles of the film's faces, which the potential and the assumed amount of hydrogen set, and the standard errors leave that out. The potential feels no long-range field, and nothing keeps a film unpolarised. So a stack's barriers are for the film's middle, between faces whose own can differ by 2 eV. An insulator that is grown on a sheet may meet it quite differently, and its screening of the sheet's gap isn't included.", "A stack has a gap if r²SCAN gives it over 0.3 eV at its one k-point. The others are averaged in, and the mean is unsound if they are the majority.", "By our own rule, a cell is partly crystallised if its cations' strongest Bragg peak is over half a perfect crystal's. Glassy ones have 0.15 to 0.4 of it, and some lie between.", "The hybrid's gaps of these glasses can miss those of real films by about 2 eV either way. Silica's is 9.9 eV against a measured 8.9 (Afanas'ev and Stesmans, 2000).", "The quick quench leaves defects in some films, such as molecules of water, or silicon with under four anions."], "percent_of_stacks_with_a_gap": 100.0, "channel_gap_ev": 1.763, "values": {"electron_barrier_ev": 1.178, "hole_barrier_ev": 2.547, "insulator_gap_ev": 5.488, "density_g_cm3": 3.216, "optical_permittivity": 3.808}, "standard_errors_of_sampling": {"electron_barrier_ev": 0.089, "hole_barrier_ev": 0.084, "insulator_gap_ev": 0.058, "density_g_cm3": 0.039, "optical_permittivity": 0.055}, "standard_deviation_between_stacks_ev": 0.316, "with_the_glass_edges_from": {"r2scan": {"electron_barrier_ev": 0.259, "hole_barrier_ev": 1.609}, "hse06": {"electron_barrier_ev": 0.815, "hole_barrier_ev": 2.284}, "dielectric_dependent_pbe0_at_rest": {"electron_barrier_ev": 1.259, "hole_barrier_ev": 2.754}}, "partly_crystallised_but_counted_with_the_rest": {"stacks": "0 of 16", "cells_of_the_glass": "0 of 6"}, "estimate_for_four_sheets": {"how": "No such stack was calculated. Four free sheets' edges are placed by the potentials at their outermost sheet's atoms, in the monolayer's line-up. They are from a 6×6 k-mesh, which can widen the gap by about 0.1 eV.", "electron_barrier_ev": 1.294, "hole_barrier_ev": 2.604, "channel_gap_ev": 1.59}, "definitions": "The barrier for holes is the channel's valence edge less the insulator's, and that for electrons is the insulator's conduction edge less the channel's. By our own rule, the glass's valence edge passes over one filled level for every 20 anions, which in oxides usually puts it 0.2 to 0.7 eV under the highest, and with nitrogen can put it further. Its conduction edge passes over up to as many empty levels that are spread over fewer than ten atoms.", "run_times": ["r²SCAN and HSE06 on the channel in our DFT code, 2 runs (3 to 12 atoms): 24 to 45 s each on 16 vCPUs (AMD EPYC, Intel Xeon).", "melt, quench and vibrations of the glass with PET-MAD, 6 runs (104 atoms): 1,650 to 1,858 s each on 4 vCPUs (AMD EPYC).", "r²SCAN relaxation of the glass in our DFT code, 6 runs (104 atoms): 216 to 1,390 s each on 16 vCPUs (AMD EPYC, Intel Xeon).", "levels of the glass in our DFT code, once with HSE06 and twice with dielectric-dependent PBE0, 6 runs (104 atoms): 281 to 527 s each on 16 vCPUs (AMD EPYC, Intel Xeon).", "melt and quench of the film with PET-MAD, 16 runs (142 atoms): 1,912 to 2,545 s each on 4 vCPUs (AMD EPYC).", "relaxation of the sheet on the film with PET-MAD and D3, 16 runs (178 atoms): 501 to 804 s each on 4 vCPUs (AMD EPYC).", "r²SCAN+rVV10 relaxation of the stack in our DFT code, 16 runs (178 atoms): 92 to 715 s each on 16 vCPUs (AMD EPYC, Intel Xeon)."]}